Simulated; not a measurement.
{"formula": "Sr4Al6WO16", "space_group": "I-43m", "property": "surface energy and band edges", "of": {"face": "(1 0 0)", "terminations": ["4 O, with Sr4Al2 at 0.87 Å beneath it as cut", "2 O, with Al4WO4 at 1.02 Å beneath it as cut"]}, "method": {"name": "r²SCAN on a slab", "program": "dft"}, "notes": ["The cut breaks 6.6 Sr–O (2.41 to 2.71 Å) and 4.4 Al–O (1.74 Å) bonds per nm², for the two new faces together.", "The slab's two sides differ, so its energy and stress are their means, and any pair of numbers is in the order of the terminations.", "The slab is bare and stoichiometric. A learned potential (PET-OMat) chose its cut.", "The values leave out spin–orbit coupling.", "The remaining notes are on the crystal's structure and ground state.", "In a wide-gap oxide of Ti, V, Nb, Ta, Mo or W, the gap in r²SCAN is typically 0 to 15% below the measured edge of absorption, by our tests."], "caution": "Some of these results are doubtful; see the notes after them.", "values": {"mean_surface_energy_J_per_m2": null, "ionisation_energy_eV": null, "electron_affinity_eV": null}, "structure": {"cell": {"a": 9.533}, "sites": [["Sr", "8c", 0.2469, 0.2469, 0.2469], ["Al", "12d", 0.25, 0.5, 0], ["W", "2a", 0, 0, 0], ["O", "8c", 0.3927, 0.3927, 0.3927], ["O", "24g", 0.1583, 0.1583, 0.4965]], "relaxed_in": "r²SCAN", "starting_structure": "a calculated one from the Materials Project", "slab": {"atoms": 135, "thickness_A": 23.8, "surface_cell": {"a": 9.53, "b": 9.53, "gamma": 90.0}}}, "ground_state": {"method": "r²SCAN", "program": "dft", "energy_above_hull_meV_per_atom": 22, "magnetic_order": "none"}, "notes_on_the_results": {"notes": ["As cut, the slab has an electric field inside, from a polar cut or from charge that passes between its sides, and it wasn't relaxed. Another termination of this face needn't have one. Such a field tilts a slab's levels, and makes its energy depend on its thickness. So its figures are unreliable, and none is given as a value."], "on_the_method": {"known_error": "None applies, since it gives no value."}}, "run_times": {"this_property": ["The learned potential PET-OMat, first guess at the structure, which DFT may not use (27 atoms): 8 s on 4 vCPUs (AMD EPYC).", "The learned potential PET-OMat, screening and relaxations of candidate slabs, 4 runs: from 4.7 min (at most 128 atoms, 1 face) to 9.5 min (at most 128 atoms, 6 faces) on 16 vCPUs, summing to 29 min.", "r²SCAN single point, 16 runs: from 11 s (27 atoms, 42 k-points) to 8.6 min (135 atoms, 35 k-points, cell with vacuum) on 16 vCPUs, summing to 30 min.", "r²SCAN single point, 2 runs (27 atoms): 21 s (54 k-points) and 45 s (36 k-points) on 4 vCPUs (Intel Xeon).", "r²SCAN relaxation in a fixed cell, 4 runs (4 k-points, cell with vacuum): from 28 s (81 atoms, 8 steps) to 2.6 min (81 atoms, 9 steps) on 16 vCPUs, summing to 4.7 min.", "r²SCAN single point with band energies (81 atoms, 9 k-points, bands at 20 k-points, cell with vacuum): 65 s on 16 vCPUs (AMD EPYC).", "r²SCAN single point with band energies (27 atoms, 3×3×3 k-mesh, bands at 1 k-point): 17 s on 4 vCPUs (Intel Xeon).", "HSE06 single point (27 atoms, 3×3×3 k-mesh): 29 s on 16 vCPUs (Intel Xeon).", "Together these used 18 vCPU-hours.", "These runs were for 6 cuts of its faces together."]}}